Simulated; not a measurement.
{"formula": "CaBiCuSe3", "space_group": "P2_1/m", "property": "dielectric response", "method": {"name": "r²SCAN perturbation theory for the field, and r²SCAN+rVV10 finite displacements for the vibrations, at 0 K", "program": "dft", "known_error": "In our tests of r²SCAN on salts of Pb or Bi, without spin–orbit coupling, the static permittivity was typically 17% from the measured one and up to 68% (12 crystals), and no electronic permittivity under 10 was compared with a measurement."}, "notes": ["Our six compounds of Cu had electronic permittivities 15 to 38% too high.", "The indices and the reflectance, at normal incidence, hold well below the gap and above the vibrations, and the polarisability is by Clausius and Mossotti's relation. A single permittivity is a mean over directions, and the single index and the reflectance follow from the mean electronic permittivity. The principal indices are listed lowest first, and the birefringence is their spread.", "Tensors have x along a and y in the plane of a and b, and a Born tensor is that of the atom at its site's listed position, with a row for each direction of the field. An element's sites are numbered in the structure's order.", "The listed frequencies are harmonic, at Γ and transverse, with each degenerate set given once. Stability away from Γ wasn't calculated.", "The remaining notes are on the crystal's structure and ground state.", "The ground state's two gaps alone don't show whether spin–orbit coupling has inverted the bands.", "r²SCAN+rVV10 puts Cu's and Ag's filled d levels too high, so such a compound's gap is typically 0.6 to 1.1 eV too narrow, and can close.", "With spin–orbit coupling a gap in r²SCAN+rVV10 is usually too narrow, unless the bands are inverted, so it needn't be nearer the real one than the gap without."], "caution": "Some of these results are doubtful; see the notes after them.", "values": {"static_permittivity": 31.3, "electronic_permittivity": 9.47, "ionic_permittivity": 21.8, "refractive_index": 3.08, "principal_refractive_indices": [2.863, 3.163, 3.196], "birefringence": 0.332, "reflectance_below_the_gap": 0.26, "electronic_polarisability_Å3_per_formula_unit": 26.0, "static_permittivity_tensor": [[24.4, 0, 5.9], [0, 38.5, 0], [5.9, 0, 30.9]], "electronic_permittivity_tensor": [[8.7, 0, 0.87], [0, 10.0, 0], [0.87, 0, 9.71]], "born_charges_e": [{"site": "Ca", "mean": 3.17, "tensor": [[3.35, 0, -0.53], [0, 2.94, 0], [-0.75, 0, 3.21]]}, {"site": "Bi", "mean": 4.95, "tensor": [[4.08, 0, 1.8], [0, 5.92, 0], [1.64, 0, 4.84]]}, {"site": "Cu", "mean": 0.69, "tensor": [[0.53, 0, 0.22], [0, 0.94, 0], [0.16, 0, 0.59]]}, {"site": "Se1", "mean": -3.17, "tensor": [[-3.28, 0, -0.59], [0, -3.86, 0], [-0.43, 0, -2.35]]}, {"site": "Se2", "mean": -3.16, "tensor": [[-3.33, 0, -0.44], [0, -3.71, 0], [-0.22, 0, -2.46]]}, {"site": "Se3", "mean": -2.47, "tensor": [[-1.35, 0, -0.46], [0, -2.23, 0], [-0.41, 0, -3.83]]}], "infrared_active_frequencies_cm-1": [43, 47, 72, 75, 91, 99, 121, 122, 135, 142, 153, 161, 169, 171, 179], "permittivity_that_each_adds": [0.41, 0.33, 0.18, 6.87, 5.53, 0.09, 1.47, 2.21, 0.01, 1.64, 2.2, 0.25, 0.29, 0.03, 0.25], "other_optical_frequencies_cm-1": [40, 43, 61, 75, 88, 98, 102, 107, 119, 137, 142, 144, 149, 161, 166, 168, 172, 184], "highest_polar_longitudinal_frequency_cm-1": 214}, "structure": {"cell": {"a": 8.472, "b": 4.018, "c": 8.852, "beta": 101.45}, "sites": [["Ca", "2e", 0.1722, 0.25, 0.2413], ["Bi", "2e", 0.6664, 0.25, 0.1666], ["Cu", "2e", 0.0737, 0.25, 0.5738], ["Se", "2e", 0.0946, 0.25, 0.8675], ["Se", "2e", 0.585, 0.25, 0.8296], ["Se", "2e", 0.7773, 0.25, 0.4981]], "relaxed_in": "r²SCAN+rVV10", "starting_structure": "a calculated one from the Alexandria database"}, "ground_state": {"method": "r²SCAN+rVV10", "program": "dft", "energy_above_hull_meV_per_atom": 60, "magnetic_order": "none"}, "notes_on_the_results": {"notes": ["The least direct gap is only 1.14 eV in r²SCAN+rVV10, whose gaps are usually too narrow, and spin–orbit coupling is left out, so the electronic permittivity and the figures that follow from it may be far off.", "Of the 21.8 that the ions add to the mean permittivity, 6.87 comes from the vibration at 75 cm⁻¹ (kinetic energy 45% Se, 35% Bi and 13% Cu), 5.53 from that at 91 cm⁻¹ (50% Se, 28% Bi and 20% Cu) and 2.21 from that at 122 cm⁻¹ (46% Se and 45% Ca). The lowest vibration that adds 0.1 or more is at 43 cm⁻¹ (46% Se, 37% Cu and 14% Bi), and adds 0.41. The polar vibrations' mean frequency, weighted by what each adds and taken over inverse squares, is 89 cm⁻¹.", "The lowest optical vibration's kinetic energy is 67% Bi and 23% Se, and the highest one's 71% Se and 11% Ca.", "Spin–orbit coupling more than halves the gap in r²SCAN+rVV10, so these values, which leave it out, may be far off.", "The structure's symmetry forbids piezoelectricity."]}, "run_times": {"this_property": ["r²SCAN+rVV10 finite-difference Γ-point phonons with their ground state (12 atoms, 72 k-points): 3.5 min on 16 vCPUs (Intel Xeon).", "r²SCAN DFPT permittivity and Born charges with their ground state (12 atoms, 72 k-points, further k-points of its own for the field's response): 2.4 min on 16 vCPUs (Intel Xeon).", "Together these used 94 vCPU-minutes."]}}